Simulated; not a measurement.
{"film": "amorphous In–Ga–Zn oxide (In:Ga:Zn = 2:1:1)", "defect": "one added H", "method": "Plane-wave PAW DFT in VASP 6.6.1, with the potentials In_d, Ga_d_GW, Zn, O and H, at 450 eV, in a periodic amorphous cell of about 72 metal atoms, made self-consistent at the one k-point (¼, ¼, ¼). Each run begins with a rough one in PBEsol, which in a charged cell gives a BRMIX warning, as it starts from neutral atoms. Every run is a single point at a structure that r²SCAN relaxed in our DFT code, in a cell that a learned potential had quenched. A defect's structure is a minimum from a search about one site. It needn't be the lowest there, nor its charge the stable one. The cell has one defect for about 100 O, and a uniform background cancels any charge. Its O are matched to the perfect film's by the least movement, which also names any vacant site, and a distance from the defect is from the nearest of that site and its H. r²SCAN and LAK are meta-GGAs, and HSE06 is a screened hybrid. A quadrupole coupling, as NMR sees it, is C_Q = eQV_zz/h, where V_zz is the largest principal value in size of the electric field gradient at the nucleus, with the atoms at rest and no spin. η is that tensor's asymmetry, from 0 to 1, and near 1 the sign of C_Q means little. Q is 2.85783 for ²H, −25.58 for ¹⁷O, 772 for ¹¹⁵In, 107 for ⁷¹Ga and 122 for ⁶⁷Zn, in mb (Pyykkö, Mol. Phys. 116, 1328, 2018), the last good to 8%. The cores are frozen, so their polarisation is left out. The atoms described are any H, any hydroxyl's O, the nearest metal to any H on metal and, where electrons are trapped, the nearby metal or pair of metals whose spheres gain most s electrons in r²SCAN. Beside an H, those must also match the metals that hold the electrons in our DFT code. If that leaves no O or no metal, the most changed one is added, which is that within 4 Å whose 1s level the defect moves most, up or down. In, Ga and Zn count as bonded to O within 2.65, 2.35 and 2.5 Å, and to H within 2.45, 2.2 and 2.25, and H to O within 1.3.", "film's_making": "The film is modelled by 8 cubic, periodic and stoichiometric cells of 171 atoms, with no surface and no hydrogen of their own. A learned potential cooled each from a melt, at 10 K/ps from 1,900 to 700 K, at no pressure. r²SCAN relaxed the cells to zero pressure, though a cube keeps a shear stress of about 1 GPa, and aged them: it put a vacancy (neutral, and +2) or a proton at each O, or a hydride beside each metal atom, relaxed, undid that and relaxed again, and kept any form that was over 0.04 eV lower with no O–O or metal–metal bond. A wider search can still find lower ones. A sputtered or ALD film isn't made so, and its structure may differ.", "known_errors": "Against PySCF's r²SCAN with all electrons in 11 small molecules, the gradients at In, Ga and Zn were on average 10 to 12% too small with the usual potentials, and 2 to 4% with semicore ones, which free the next s and p shells. With either they were about 4% too small at O, and 3% too large at H. In four cells of amorphous InGaZnO₄, semicore potentials raised In's by 10%, Ga's by 9% and Zn's by 4%. No value here is corrected for that. In five defects' cells with the usual potentials, a cutoff of 600 eV or four k-points moved an element's in r²SCAN by under 1% on average. No larger cell was tried, and no second code has repeated a film.", "lab_check": "Against seven measured couplings of Zn, Ga and O in crystalline oxides and hydroxides, r²SCAN's median miss was 20%, which misses our bar of 15%, LAK's 20% and HSE06's 18%. r²SCAN's were 20 to 26% too small at three Ga, 43% at the one Zn, and up to 17% too large at three O. With semicore potentials, which we tried afterwards, its median miss was 18%. We found none at In or H, or in a film.", "series": "Quadrupole couplings: added H atoms in amorphous In–Ga–Zn oxide (In:Ga:Zn = 2:1:1)", "cell": {"name": "cell 2, site 152", "atoms_with_no_defect": "In36 Ga18 Zn18 O99", "side_Å": 13.01, "film's_density_g/cm³": 6.1}, "charge": "−1", "hydrogen_is": "H on metal", "atoms_within_4_Å_of_the_defect_or_described_below,_by_their_numbers_in_this_cell,_xyz_in_Å": "H 171: 0.00 0.00 0.00; Ga 40: -0.79 -1.38 -0.21; In 28: -1.02 1.50 1.12; O 121: -2.44 0.64 -0.21; O 124: 0.09 0.49 2.54; O 89: 0.67 -2.49 0.13; O 74: -0.09 2.69 -0.47; O 88: -1.26 -1.49 -2.04; Ga 43: 2.00 -1.79 1.16; O 168: -2.22 -1.77 0.85; O 105: 0.47 0.95 -3.02; O 152: 2.73 -0.24 1.77; O 140: 3.00 0.76 -1.06; Ga 45: -0.53 2.32 -2.25; Ga 49: 3.45 1.09 0.66; In 26: 0.35 -1.17 -3.48; Zn 61: -1.26 -0.60 3.43; O 77: -2.59 0.70 2.64; O 128: 2.52 2.54 1.39; In 14: -2.92 -0.21 -2.49; Zn 66: 2.33 1.44 -2.79; In 16: 1.90 0.96 3.31; O 138: -2.33 1.95 -2.52; O 99: 2.21 -1.98 -2.63", "about_this_form": ["This form came from a search for H on metal, which usually isn't the lowest at this charge: in r²SCAN a hydroxyl beside a metal–metal bond is often lower.", "The film doesn't go back once this defect is undone, so its changes include a lasting rearrangement."], "nuclei": [{"nucleus": "²H of atom 171", "is": "an H on metal", "neighbours_(and_how_many_O_each_metal_has)": "Ga at 1.60 Å (3 O), In at 2.14 Å (5 O); nearest O at 2.54 and 2.58 Å", "C_Q_MHz": {"r²SCAN": 0.065, "LAK": 0.068, "HSE06": 0.066}, "η": {"r²SCAN": 0.29, "LAK": 0.29, "HSE06": 0.29}}, {"nucleus": "¹⁷O of atom 124", "is": "the most changed O within 4 Å", "neighbours_(and_how_many_O_each_metal_has)": "Zn at 1.95 Å (4 O), In at 2.03 Å (6 O), In at 2.06 Å (5 O)", "from_the_defect_Å": 2.58, "in_the_perfect_film": "Zn at 1.98 Å (4 O), In at 2.06 Å (5 O), In at 2.09 Å (6 O)", "moved_from_there_Å": 0.35, "in_the_perfect_film_in_r²SCAN": {"C_Q_MHz": 3.82, "η": 0.79}, "C_Q_MHz": {"r²SCAN": 5.25, "LAK": 4.9, "HSE06": 5.47}, "η": {"r²SCAN": 0.47, "LAK": 0.44, "HSE06": 0.5}}, {"nucleus": "⁷¹Ga of atom 40", "is": "the nearest metal to an H on metal", "neighbours": "O at 1.83, 1.87 and 1.89 Å; H at 1.60 Å; nearest metal Ga at 3.14 Å", "from_the_defect_Å": 1.6, "in_the_perfect_film": "O at 1.80, 1.81, 1.87 and 1.96 Å; nearest metal In at 3.08 Å", "moved_from_there_Å": 0.85, "in_the_perfect_film_in_r²SCAN": {"C_Q_MHz": 21.2, "η": 0.85}, "C_Q_MHz": {"r²SCAN": -14.3, "LAK": -14.4, "HSE06": -14.5}, "η": {"r²SCAN": 0.13, "LAK": 0.15, "HSE06": 0.1}}], "other_atoms_within_4_Å": {"columns": "the atom (and its neighbours), its distance from the defect in Å, C_Q in MHz in the perfect film in r²SCAN, the same here in r²SCAN, LAK and HSE06, and η here in r²SCAN", "rows": ["In 28 (5 O and 1 H, was 5 O) 2.14 180 -187 -185 -198 0.77", "O 121 (In3Ga) 2.54 4.49 4.04 3.86 4.18 0.67", "O 89 (InGa2) 2.59 -5.42 4.59 4.31 4.80 0.77", "O 74 (In2Ga) 2.73 5.34 5.27 4.91 5.53 0.47", "O 88 (In3Ga, was In2Ga) 2.83 4.44 3.24 3.04 3.40 0.72", "Ga 43 (4 O) 2.93 -27.4 -25.4 -25.6 -26.7 0.57", "O 168 (In2Ga) 2.97 4.74 4.71 4.35 4.97 0.80", "O 105 (InGaZn) 3.20 4.99 4.76 4.42 4.98 0.81", "O 152 (InGa2) 3.26 3.87 4.67 4.36 4.85 0.68", "O 140 (InGaZn) 3.27 5.86 5.96 5.54 6.18 0.48", "Ga 45 (4 O) 3.28 5.9 4.9 4.9 4.9 0.40", "Ga 49 (4 O) 3.68 14.7 -13.9 -14.0 -14.7 0.97", "In 26 (6 O) 3.69 73 74 72 79 0.99", "Zn 61 (4 O) 3.70 -19.0 -20.7 -21.0 -21.7 0.27", "O 77 (In2GaZn) 3.76 -2.00 -2.02 -1.92 -2.14 0.66", "O 128 (In3Ga) 3.84 2.51 2.74 2.56 2.89 0.73", "In 14 (6 O) 3.84 -112 -108 -108 -115 0.98", "Zn 66 (4 O) 3.92 20.2 20.3 20.7 20.6 0.47", "In 16 (6 O) 3.94 -225 -295 -295 -311 0.28", "O 138 (InGa2Zn) 3.95 2.77 2.95 2.78 3.07 0.60", "O 99 (In3Ga) 3.96 1.89 -1.72 1.55 -1.90 0.97"]}, "run_times": ["r²SCAN ground state, with core levels and field gradients, in VASP, 2 runs (171 to 172 atoms): 487 to 656 s each on 16 vCPUs (AMD EPYC).", "LAK ground state, with core levels and field gradients, in VASP (172 atoms): 988 s on 16 vCPUs (AMD EPYC).", "HSE06 ground state, with core levels and field gradients, in VASP (172 atoms): 2,206 s on 16 vCPUs (Intel Xeon)."]}